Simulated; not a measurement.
{"formula": "Sc3CoGe3", "space_group": "C2/m", "property": "band gap", "method": {"name": "HSE06, without phonons or spin–orbit coupling", "program": "dft", "known_error": "In our tests HSE06 closed several narrow gaps, of up to 0.3 eV, and an optical one of 0.75 eV. A zero can also be false where the real crystal has a lower symmetry."}, "notes": ["The remaining notes are on the crystal's structure and ground state.", "r²SCAN puts the magnetic metals Cr, Fe and Co too low in energy beside many of their compounds, so one that has been made can seem unstable, most of all where that element is among its competing phases.", "r²SCAN can give a metal moments that are too large, or that the real one lacks, and can choose the wrong order."], "caution": "The crystal's structure or ground state is in some doubt; see the notes after the results.", "values": {"band_gap_eV": 0.0}, "structure": {"cell": {"a": 10.014, "b": 4.027, "c": 13.005, "beta": 110.21}, "sites": [["Sc", "4i", 0.0295, 0, 0.3823], ["Sc", "4i", 0.0956, 0, 0.9194], ["Sc", "4i", 0.2416, 0, 0.227], ["Co", "4i", 0.256, 0, 0.5886], ["Ge", "4i", 0.3634, 0, 0.4499], ["Ge", "4i", 0.3702, 0, 0.9242], ["Ge", "4i", 0.4609, 0, 0.7592]], "relaxed_in": "r²SCAN", "starting_structure": "a calculated one from the Alexandria database"}, "ground_state": {"method": "r²SCAN", "program": "dft", "energy_above_hull_meV_per_atom": 4, "band_gap_eV": 0.0, "magnetic_order": "antiferromagnetic", "kind_of_order_is_decided_in_this_method": false}, "notes_on_the_results": {"notes": ["The remaining notes are on the crystal's structure and ground state.", "The magnetic order is undecided, since the lowest states are too close to rank with confidence."]}, "run_times": {"this_property": ["HSE06 single point with band energies (28 atoms, 49 k-points, bands at 11 k-points, spin-polarised): 3.5 min on 32 vCPUs (AMD EPYC).", "HSE06 single point (28 atoms, 49 k-points, spin-polarised): 2.6 min on 32 vCPUs (AMD EPYC).", "Together these used 3.3 vCPU-hours."]}}